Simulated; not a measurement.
{"step": "Ir(C2H4)* → Ir* + C2H4*", "covered_by": "Zn*, 10 in the cell, or 9.7 a nm²", "face": "Ir(111)", "about": "Part of a network of reactions for the thermal atomic layer deposition of Ir on itself. The slab was cut from the crystal at rev-vdW-DF2's lattice (a = 3.859 Å), and is 11.1 Å thick, with its lowest 67% of atoms held. In rev-vdW-DF2's tests of this slab with Cl, CO and an adatom, a finer k-mesh than the energies' moved an energy of adsorption by up to 0.02 eV (1.0%), a wider cell (where the site was the same) by 0.05 eV (2.3%), and more held layers by 0.06 eV (2.9%), where the percentages are of those energies' mean size.", "method": "Plane-wave PAW DFT in our DFT code. rev-vdW-DF2 made the structures and vibrations, from starts that learned potentials proposed, and r²SCAN+rVV10, optB88-vdW and RPBE are single points on those structures. optB88-vdW is close kin to rev-vdW-DF2, so their agreement shows little. RPBE has no dispersion, so it binds large fragments too weakly, to the slab and to each other. A star marks what is adsorbed. Energies are electronic, with no zero-point energy unless they say so. PET-MAD ran with D3 dispersion. The slab is Ir96, with its lowest 64 atoms held, in a cell of 1.03 nm² by 30 Å, with a dipole correction. Its k-mesh is 2×2 shifted for structures and 3×3 shifted for energies, which are extrapolated from a Gaussian smearing of 0.2 eV. Each energy had a search for lower electronic states. rev-vdW-DF2's also tested for a magnet, and the other methods have spin only where it found one. In a bond or a structure the slab's atoms are marked (s) and the layer's (l), and z is from the slab's highest atom under the layer alone. Atoms count as bonded within 1.22 times the sum of their covalent radii plus 0.1 Å, and hollows of different stacking aren't told apart. Wavenumbers are with the slab held still, so by the reduced mass the stretch of a bond to one of its atoms is too low, by up to about half where that atom is much the lighter. The layer is held still too, so the stretch of a heavy atom's bond to one of its light atoms can be several times too low. The layer serves as the surface. Its atoms stay near their places in the lowest arrangement found in which all touch the slab, and none of the slab's moves by over about 1.8 Å. Each energy is taken against that layer alone. Whatever the equation names is added to the whole layer. Whether such a layer would form, or last at a process's temperature, isn't tested here. Each reactant and product is at its lowest found, in a cell of its own with the whole layer.", "the_layer_alone_in_rev-vdW-DF2": {"copies_by_their_bonds": {"Zn to 3 Ir": 10}, "contacts_of_bonding_length_between_copies": {"Zn–Zn": 21}}, "search": "The learned potential PET-MAD began 32 scans, and refined the lowest. DFT tried 4 of its lowest paths, and a lower one may exist. Moves between sites are taken to be faster than the step.", "known_errors": ["Against 15 barriers of small molecules on Ru, Rh, Ir and NiAl, derived from measurements (three are those of functionals that match molecular beams, one of them RPBE), the mean absolute error was 0.41 eV (46% of the mean size) in rev-vdW-DF2, 0.50 (55%) in r²SCAN+rVV10, 0.35 (39%) in optB88-vdW and 0.16 (18%) in RPBE. On average rev-vdW-DF2 put the 7 from the gas 0.56 eV (77%) too low, the 5 splittings on the surface 0.29 eV (31%) too low and the 3 recombinations 0.28 eV (22%) too high. In rev-vdW-DF2, 29 differences between them of over 0.2 eV (0.87 on average) were 58% off, and 86% had the right sign. So rev-vdW-DF2 missed our pass mark (0.2 eV and 25%, with differences under 50% off and 85% right in sign). RPBE met it. Trends between faces are barely tested. No measured case had a halogen, a precursor or a large ligand, or was on Mo or a silicide.", "In all 26 whole reactions that were checked against tabulated enthalpies (of metal halides, carbonyls and RuO₄), all four methods put the way from the gaseous precursor to the film too far uphill, by a mean 1.6 to 1.9 eV a molecule (47% to 57% of the mean size). Their spread doesn't show this error, and how it's shared among the steps is unknown.", "That check is of clean faces. Among spectators only two values were checked, water's binding among O on Ru and CO's barrier to burning among O on Rh (with 0.44 of a layer, against the measured 0.5), and the mean absolute error was 0.18 eV (20% of the mean size) in rev-vdW-DF2, 0.33 (37%) in r²SCAN+rVV10, 0.18 (21%) in optB88-vdW and 0.27 (30%) in RPBE. These are too few for a pass.", "A lower arrangement may exist. A fragment that is no step's reactant has seldom had such a start.", "Of 161 random states and tops on covered faces, a search twice as long from another seed found one lower by over 0.1 eV for 29 (18%), by 1.12 eV at most, and only a higher one for 25. It found one for 1 of the 2 that had none.", "In 14 random cases with no spin in the narrower cells, VASP's r²SCAN+rVV10 gave the saddles' heights over their two ends within 0.008 eV of this program's on average (1.0% of their mean size), and 0.04 eV at worst."], "outcome": "On the lowest proposed path DFT couldn't converge this step's saddle, so the barrier is only an estimate, which may be too high or too low. The top is no stationary point: DFT relaxed it with its reacting coordinates held where PET-MAD's path was highest, and with springs on any other bond within the adsorbate that was about to part. ", "top_above_the_reactants_eV": {"clean": {"rev-vdW-DF2": 1.09, "r²SCAN+rVV10": 1.11, "optB88-vdW": 1.12, "RPBE": 1.48}}, "top_above_the_products_eV": {"clean": {"rev-vdW-DF2": 0.41, "r²SCAN+rVV10": 0.36, "optB88-vdW": 0.45, "RPBE": 0.44}}, "reaction_energy_eV": {"covered": {"rev-vdW-DF2": 0.96, "r²SCAN+rVV10": 1.01, "optB88-vdW": 0.96, "RPBE": 1.4, "range": "0.44 eV, 41% of their mean size (0.05 eV without RPBE)", "signs": "agree"}, "clean": {"rev-vdW-DF2": 0.68, "r²SCAN+rVV10": 0.74, "optB88-vdW": 0.67, "RPBE": 1.04}}, "in_rev-vdW-DF2": {"apart": {"Ir(C2H4)*": "Ir to 3 Ir and 4 Zn", "Ir*": "Ir to 3 Ir and 4 Zn", "C2H4*": "C to 1 Ir (×2)"}, "at_the_top": {"bonds_to_the_slab_Å": {"Ir1–Zn(l)": [2.55, 2.57, 2.59, 2.65], "Ir1–Ir(s)": [2.59, 2.66, 2.81], "C2–Zn(l)": [2.04], "C5–Zn(l)": [2.13]}, "own_bonds_Å": {"C2–H3": 1.1, "C2–H4": 1.1, "C2–C5": 1.48, "C5–H6": 1.1, "C5–H7": 1.1}, "bader_charge_e": -0.83, "bader_charges_e": {"Ir1": -0.46, "C2": -0.23, "H3": 0.01, "H4": 0.02, "C5": -0.21, "H6": 0.02, "H7": 0.02}, "work_function_eV": {"the_layer_alone": 4.64, "with_it": 4.52}, "wavenumbers_cm-1": "40 70 87 116 130 151 298 449 520 654 802 924 954 1046 1201 1374 1402 2955 2970 3017 3044"}}, "notes_on_the_results": {"doubts": ["The top moves an atom of the slab or the layer by 1.5 Å, so it doesn't simply lie on the face as that was cut."]}, "run_times": ["a search for a fragment's layers with the learned potential PET-MAD (118 atoms): 1,803 s on 16 vCPUs (AMD EPYC).", "anneals by molecular dynamics, and relaxations with a learned potential, and not DFT (106 atoms): 132 s on one shared H100.", "relaxations with a learned potential, and not DFT (106 atoms): 1 s on one shared H100.", "rev-vdW-DF2 relaxation of a slab in our DFT code, 5 runs (106 atoms): 66 to 152 s each on 16 vCPUs (AMD EPYC).", "rev-vdW-DF2 single point on a slab in our DFT code, with a search for lower electronic states, 4 runs (106 to 113 atoms): 44 to 1,659 s each on 16 vCPUs (AMD EPYC, Intel Xeon).", "a search for a fragment's poses with the learned potential PET-MAD (113 atoms): 1,134 s on 16 vCPUs (AMD EPYC).", "a search for a step's saddles with the learned potential PET-MAD (113 atoms): 3,344 s on 16 vCPUs (AMD EPYC).", "rev-vdW-DF2 search for a saddle and its ends in our DFT code, with the learned potential PET-MAD choosing the steps (113 atoms): 1,826 s on 16 vCPUs (AMD EPYC).", "r²SCAN+rVV10 single point on a slab in our DFT code, with a search for lower electronic states, 2 runs (106 to 113 atoms): 250 to 402 s each on 16 vCPUs (AMD EPYC).", "optB88-vdW single point on a slab in our DFT code, with a search for lower electronic states, 2 runs (106 to 113 atoms): 110 to 206 s each on 16 vCPUs (AMD EPYC, Intel Xeon).", "RPBE single point on a slab in our DFT code, with a search for lower electronic states, 2 runs (106 to 113 atoms): 61 to 64 s each on 16 vCPUs (AMD EPYC).", "rev-vdW-DF2 force constants of an adsorbate by finite differences in our DFT code, 2 runs (113 atoms): 718 to 907 s each on 16 vCPUs (AMD EPYC, Intel Xeon)."]}